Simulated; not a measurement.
{"formula": "Ba4Nb2TeO12", "space_group": "R3m", "property": "electric field gradients and quadrupole couplings", "method": {"name": "r²SCAN", "program": "dft", "known_error": "In our tests on 74 crystals, 83 quadrupole couplings of various elements lay typically 10% from the measured ones, and within 25% four times in five, though small ones can be far off."}, "notes": ["The gradients are for atoms at rest. Vzz is the tensor's principal value of largest size. A coupling is the size of eQVzz/h, for the isotope's tabulated quadrupole moment Q (Stone, IAEA, INDC(NDS)-0833, 2021). A site's number counts its element's sites in the structure's order.", "Spin–orbit coupling is left out, which can move the gradients at and beside Te. In our tests it moved some heavy elements' by next to nothing, and Bi's in Bi₂Se₃ by over half.", "The remaining notes are on the crystal's structure and ground state.", "In a wide-gap oxide of Ti, V, Nb, Ta, Mo or W, the gap in r²SCAN is typically 0 to 15% below the measured edge of absorption, by our tests."], "values": {"sites": {"Ba1": {"Vzz_1e21_V_per_m2": -4.77, "asymmetry": 0.0, "isotope": "137Ba", "quadrupole_coupling_size_MHz": 27.2, "highest_NQR_line_MHz": 13.6}, "Ba2": {"Vzz_1e21_V_per_m2": 2.82, "asymmetry": 0.0, "isotope": "137Ba", "quadrupole_coupling_size_MHz": 16.1, "highest_NQR_line_MHz": 8.04}, "Ba3": {"Vzz_1e21_V_per_m2": 2.6, "asymmetry": 0.0, "isotope": "137Ba", "quadrupole_coupling_size_MHz": 14.9, "highest_NQR_line_MHz": 7.43}, "Ba4": {"Vzz_1e21_V_per_m2": -6.05, "asymmetry": 0.0, "isotope": "137Ba", "quadrupole_coupling_size_MHz": 34.5, "highest_NQR_line_MHz": 17.3}, "Nb1": {"Vzz_1e21_V_per_m2": 3.57, "asymmetry": 0.0, "Vzz_axis": "along c", "isotope": "93Nb", "quadrupole_coupling_size_MHz": 27.6, "highest_NQR_line_MHz": 4.6}, "Nb2": {"Vzz_1e21_V_per_m2": 7.53, "asymmetry": 0.0, "Vzz_axis": "along c", "isotope": "93Nb", "quadrupole_coupling_size_MHz": 58.3, "highest_NQR_line_MHz": 9.72}, "Te": {"Vzz_1e21_V_per_m2": 7.94, "asymmetry": 0.0}, "O1": {"Vzz_1e21_V_per_m2": 12.3, "asymmetry": 0.17, "isotope": "17O", "quadrupole_coupling_size_MHz": 7.63, "highest_NQR_line_MHz": 2.28}, "O2": {"Vzz_1e21_V_per_m2": -1.93, "asymmetry": 0.08, "isotope": "17O", "quadrupole_coupling_size_MHz": 1.19, "highest_NQR_line_MHz": 0.357}, "O3": {"Vzz_1e21_V_per_m2": 1.81, "asymmetry": 0.17, "isotope": "17O", "quadrupole_coupling_size_MHz": 1.12, "highest_NQR_line_MHz": 0.335}, "O4": {"Vzz_1e21_V_per_m2": 10.6, "asymmetry": 0.06, "isotope": "17O", "quadrupole_coupling_size_MHz": 6.55, "highest_NQR_line_MHz": 1.96}}}, "structure": {"cell": {"a": 5.793, "c": 28.393}, "sites": [["Ba", "3a", 0, 0, 0], ["Ba", "3a", 0, 0, 0.1478], ["Ba", "3a", 0, 0, 0.4228], ["Ba", "3a", 0, 0, 0.576], ["Nb", "3a", 0, 0, 0.2854], ["Nb", "3a", 0, 0, 0.8642], ["Te", "3a", 0, 0, 0.7063], ["O", "9b", 0.161, 0.839, 0.7402], ["O", "9b", 0.1695, 0.8305, 0.5023], ["O", "9b", 0.1711, 0.8289, 0.9172], ["O", "9b", 0.1721, 0.8279, 0.3299]], "relaxed_in": "r²SCAN", "starting_structure": "a guess, made by putting other elements into another crystal's structure, and relaxing or resizing it with learned potentials"}, "ground_state": {"method": "r²SCAN", "program": "dft", "energy_above_hull_meV_per_atom": 1, "magnetic_order": "none"}, "notes_on_the_results": {"notes": ["By Löwdin's projections, Nb1's d orbitals hold 3.09 electrons, and dxy + dx²−y² − (dxz + dyz)/2 − dz² is +0.04, with z along the axis of Vzz; Nb2's d orbitals hold 3.16 electrons, and dxy + dx²−y² − (dxz + dyz)/2 − dz² is +0.13, with z along the axis of Vzz. These counts move charge from anions to cations, so they compare only between sites with like neighbours, and to about 0.03 electron. A positive imbalance makes Vzz more positive, but uneven p orbitals, which aren't counted, often outweigh it."]}, "run_times": {"this_property": ["r²SCAN single point with electric field gradients (19 atoms, 196 k-points): 26 s on 4 vCPUs (AMD EPYC).", "r²SCAN single point (19 atoms, 196 k-points): 37 s on 4 vCPUs (AMD EPYC).", "Together these used 4.2 vCPU-minutes."]}}